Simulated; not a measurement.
{"formula": "TiV2C2", "space_group": "Immm", "property": "surface energy and work function", "of": {"face": "(0 0 1)", "terminations": ["Ti, with C at 1.52 Å beneath it as cut", "C, with V at 0.22 Å beneath it as cut"]}, "method": {"name": "r²SCAN on a slab", "program": "dft", "known_error": "In our r²SCAN tests, work functions were 0.2 eV too low on average and up to 0.7 (37 faces of 16 crystals), and five elements' mean surface energies within 21% of measurement; compounds' are untested."}, "notes": ["The surface stress is rough: in our test on one face of a metal, it went from 0.8 to 1.9 N/m with the mesh and the thickness.", "The cut breaks 41.6 Ti–V (2.86 to 3.05 Å) and 16.7 Ti–C (2.13 Å) bonds per nm², for the two new faces together.", "The slab's two sides differ, so its energy and stress are their means, and any pair of numbers is in the order of the terminations.", "The slab is bare and stoichiometric. A learned potential (PET-OMat) chose its cut and starting positions, from which r²SCAN relaxed it, with its middle held. A reconstruction may have been missed, and no other thickness was tried."], "values": {"mean_surface_energy_J_per_m2": 3.09, "work_function_eV": [3.17, 4.36], "mean_tensile_surface_stress_averaged_over_directions_N_per_m": -0.3, "outer_atoms_move_out_from_slab_middle_A": [{"Ti": -0.13}, {"C": -0.03}]}, "structure": {"cell": {"a": 2.996, "b": 4.008, "c": 9.201}, "sites": [["Ti", "2a", 0, 0, 0], ["V", "4i", 0, 0, 0.3107], ["C", "4j", 0.5, 0, 0.1653]], "relaxed_in": "r²SCAN", "starting_structure": "a calculated one from the Alexandria database", "slab": {"atoms": 15, "thickness_A": 13.8, "surface_cell": {"a": 3.0, "b": 4.01, "gamma": 90.0}}}, "ground_state": {"method": "r²SCAN", "program": "dft", "energy_above_hull_meV_per_atom": 13, "magnetic_order": "none"}, "notes_on_the_results": {"notes": ["Another cut of this face gives 3.04 J/m²."]}, "run_times": {"this_property": ["The learned potential PET-OMat, first guess at the structure, which DFT may not use (5 atoms): 10 s on 4 vCPUs (AMD EPYC).", "The learned potential PET-OMat, screening and relaxations of candidate slabs, 3 runs (at most 112 atoms): from 40 s (1 face) to 2.7 min (14 faces) on 16 vCPUs (AMD EPYC), summing to 4.0 min.", "r²SCAN relaxation in a fixed cell, 4 runs (cell with vacuum): from 19 s (15 atoms, 117 k-points, 5 steps) to 37 s (30 atoms, 63 k-points, 5 steps) on 16 vCPUs (AMD EPYC), summing to 1.9 min.", "r²SCAN single point, 3 runs (cell with vacuum): from 17 s (15 atoms, 266 k-points) to 69 s (30 atoms, 196 k-points) on 16 vCPUs, summing to 1.9 min.", "r²SCAN single point, 4 runs: from 53 s (5 atoms, 3,990 k-points) to 3.1 min (20 atoms, 209 k-points, cell with vacuum) on 4 vCPUs, summing to 6.0 min.", "r²SCAN single point (10 atoms, 2,100 k-points): 4 s on one H100 GPU.", "Together these used 2.5 vCPU-hours and 4 s of an H100.", "These runs were for 4 cuts of its faces together."]}}